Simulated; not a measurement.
{"formula": "Co2Al", "space_group": "Cmmm", "property": "orbital make-up of the electronic states", "method": {"name": "r²SCAN, with Löwdin's projections of the states", "program": "our DFT code", "known_error": "In our tests on 61 crystals, our DFT code and VASP agreed within 0.05 eV on a centre and 1 point on a share nine times in ten, but another choice of orbitals often changes a share by 10 to 60% of itself, and typically moves a centre by 0.1 eV, or by 0.3 for an early metal's d and 0.7 for a metal's p."}, "notes": ["Our DFT code projects the states on free atoms' orbitals, made orthogonal by Löwdin's method, and our own script averages over energy, so counts and shares are approximate.", "A shell's centre is the mean energy of the middle 80% of its filled states, over all its element's atoms, and its marks are the means around their 10% and 90% points. Its count includes its share of the bonds, so a formally empty shell has one too.", "Energies are from the Fermi level, and states are counted down to −12 eV, or −17 for Al 3p. A shell may have gaps between its marks, so its centre is a mean and needn't be a level. Weight in a distant band can pull a mark far out, and the centre too.", "Densities of states are of both spins, and are converged to about 5%, except beside narrow peaks and in dips. Those at the Fermi level are averaged over about 0.1 eV, so beside a steep edge they take in its tail.", "The rest of the states lies in shells that aren't named, such as most elements' outer s, or in no orbital, as between the atoms. Most metals' empty p shells aren't projected on, so their neighbours' counts and shares take in part of that weight.", "The remaining notes are on the crystal's structure and ground state.", "r²SCAN puts the magnetic metals Cr, Fe and Co too low in energy beside many of their compounds, so one that has been made can seem unstable, most of all where that element is among its competing phases.", "r²SCAN can give a metal moments that are too large, or that the real one lacks, and can choose the wrong order."], "values": {"filled_shells": {"Co 3d": {"electrons_per_atom": 7.8, "centre_eV": -2.57, "lower_mark_eV": -4.8, "upper_mark_eV": -0.9}, "Al 3p": {"electrons_per_atom": 2.5, "centre_eV": -4.27, "lower_mark_eV": -7.9, "upper_mark_eV": -1.3}}, "states_at_the_fermi_level_per_eV_per_atom": 0.32, "mean_states_per_eV_per_atom_in_ranges_from_the_fermi_level": {"−1.5 to 0 eV": 0.95, "−0.3 to 0 eV": 0.31, "0 to 0.3 eV": 0.42, "0 to 1.5 eV": 0.65}, "shares_at_the_fermi_level_percent": {"Co 3d": 66, "Al 3p": 18, "the rest": 16}, "states_at_the_fermi_level_per_eV_per_atom_of_its_element": {"Co 3d": 0.32, "Al 3p": 0.17}}, "structure": {"cell": {"a": 4.005, "b": 12.066, "c": 2.838}, "sites": [["Co", "2a", 0, 0, 0], ["Co", "2c", 0.5, 0, 0.5], ["Co", "4i", 0, 0.3388, 0], ["Al", "4j", 0, 0.1688, 0.5]], "relaxed_in": "r²SCAN", "starting_structure": "a calculated one from the Alexandria database"}, "ground_state": {"method": "r²SCAN", "program": "our DFT code", "energy_above_hull_meV_per_atom": 30, "magnetic_order": "ferromagnetic"}, "notes_on_the_results": {"notes": ["Within 1.5 eV of the Fermi level the density of states, per eV and atom and averaged over about 0.1 eV, is highest (1.78) at −1.10 eV. It stays above half of that from −1.33 to −0.58 eV. Within 1.5 eV of the Fermi level it is lowest (0.31) at +1.40 eV."]}, "run_times": {"this_property": ["Our DFT code, r²SCAN single point with density of states (6 atoms, 972 k-points, 6,647-point k-mesh for the density of states, spin-polarised): 37 s on 16 vCPUs (AMD EPYC)."]}}